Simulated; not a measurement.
{"formula": "Ba3Rh4In4", "space_group": "I-43m", "property": "optical response and colour of a metal", "method": {"name": "r²SCAN", "program": "dft", "known_error": "In our tests on 21 metals, its reflectance near 633 nm missed the measured one by 4 percentage points in the median, but by 19 to 28 in copper, TiN and AuAl₂, and in an earlier test by 38 in VN."}, "notes": ["The spectrum is that of independent particles, without local fields or spin–orbit coupling. The free electrons' damping isn't calculated, but taken as 0.1 eV. The transitions between bands are smeared by 0.1 eV, and their lifetimes, which would smooth peaks and dips, are left out.", "A reflectance is a flat surface's at normal incidence, and the colour is that of its mirror reflection in daylight. They and ε are means over polarisations. The film is free-standing and has that mean ε, and the sunlight is AM1.5G. The sphere is far smaller than the wavelength, and a value for a range is a mean over photon energy. The dip is the lowest clear local minimum from 390 to 750 nm, and its place is only rough.", "The lowest plasmon is taken as the first energy at which ε₁ rises through zero with an ε₂ under 2, or under 5 if that zero is sharp. The strongest peak of energy loss can lie far higher. Over 8 eV ε₁ often grazes zero, so the plasmon can be many eV wide, and another zero could have counted. Its energy hasn't been tested against measurement."], "values": {"unscreened_plasma_energy_of_free_electrons_eV": 2.72, "lowest_plasmon_eV": 9.98, "interband_onset_eV": null, "reflectance_percent": {"450 nm": 48, "550 nm": 42, "633 nm": 48, "650 nm": 51}, "permittivity_at_633_nm": {"ε1": -2.1, "ε2": 11}, "dip_in_reflectance": {"wavelength_nm": 400, "reflectance_percent": 39}, "interband_ε2": {"0.5 eV": 58, "0.75 eV": 31, "1 eV": 20, "1.25 eV": 23, "1.5 eV": 21, "2 eV": 11, "3 eV": 8.4, "5 eV": 5.0}, "plasmonic_quality_−ε1/ε2_at_633_nm": 0.19, "colour_CIELAB": {"L*": 73, "a*": 0, "b*": -4, "C*": 4}, "sunlight_absorbed_by_an_opaque_piece_percent": 46, "daylight_through_a_10_nm_film_percent": 35, "absorption_of_a_small_sphere_in_water_um2_per_um3": {"400 to 700 nm": 22, "700 to 1350 nm": 7.2}, "mean_interband_ε2_from_800_to_2500_nm": 29}, "structure": {"cell": {"a": 8.284}, "sites": [["Ba", "6b", 0, 0.5, 0.5], ["Rh", "8c", 0.1176, 0.1176, 0.1176], ["In", "8c", 0.3028, 0.3028, 0.3028]], "relaxed_in": "r²SCAN", "starting_structure": "a calculated one from the Open Quantum Materials Database"}, "ground_state": {"method": "r²SCAN", "program": "dft", "energy_above_hull_meV_per_atom": 0, "magnetic_order": "none"}, "notes_on_the_results": {"notes": ["The mean ε₁ first rises through zero at 1.03 eV, but with an ε₂ of 22 that is too damped to count as a plasmon. The lowest zero that is sharp, or has little loss, is the plasmon at 9.98 eV.", "Up to 8 eV, the mean ε₂ of the transitions between bands has a local peak of 15 at 2.4 eV. It is already over 1 at 0.3 eV, the lowest energy that is looked at, so no onset is given. A clear window, in which it stays under 1 just above the plasmon, is looked for only where the plasmon lies under 5 eV.", "Between 0.5 and 5 eV, a small sphere of it in water absorbs with its most prominent peak at 2.04 eV, where its cross-section for each volume is 20 μm² per μm³ and ε is −0.63 + 10i. By 5 eV that cross-section has risen further, to 79. The sphere's plasmon needs ε₁ near −3.5 and a small ε₂."]}, "run_times": {"this_property": ["r²SCAN single point with independent-particle optics (11 atoms, 6×6×6 k-mesh, 192 bands, k·p interpolation between the k-points): 89 s on 4 vCPUs (AMD EPYC)."]}}